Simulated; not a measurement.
{"formula": "CuCdAlS3", "space_group": "Cm", "property": "surface energy and band edges", "of": {"face": "(0 0 1)", "terminations": ["S, with Cd at 0.42 Å beneath it as cut", "Cu, with S at 0.68 Å beneath it as cut"]}, "method": {"name": "r²SCAN on a slab", "program": "dft"}, "notes": ["The cut breaks 8.1 Cu–S (2.28 Å) and 4.1 Cd–S (2.59 Å) bonds per nm², for the two new faces together.", "The slab's two sides differ, so its energy and stress are their means, and any pair of numbers is in the order of the terminations.", "The slab is bare and stoichiometric. A learned potential (PET-OMat) chose its cut.", "The remaining notes are on the crystal's structure and ground state.", "r²SCAN puts Cu's and Ag's filled d levels too high, so such a compound's gap is typically 0.6 to 1.1 eV too narrow, and can close."], "caution": "Some of these results are doubtful; see the notes after them.", "structure": {"cell": {"a": 12.811, "b": 3.834, "c": 5.531, "beta": 115.36}, "sites": [["Cu", "2a", 0, 0, 0], ["Cd", "2a", 0.331, 0, 0.3161], ["Al", "2a", 0.6573, 0, 0.632], ["S", "2a", 0.1497, 0, 0.8632], ["S", "2a", 0.5083, 0, 0.2315], ["S", "2a", 0.8283, 0, 0.6111]], "relaxed_in": "r²SCAN", "starting_structure": "a calculated one, made by putting other elements into a structure from the Materials Project or the Crystallography Open Database and relaxing it with the learned potential PET-OMat", "slab": {"atoms": 30, "thickness_A": 25.0, "surface_cell": {"a": 3.83, "b": 6.69, "gamma": 73.3}}}, "values": {"mean_surface_energy_J_per_m2": null, "ionisation_energy_eV": null, "electron_affinity_eV": null}, "ground_state": {"method": "r²SCAN", "program": "dft", "energy_above_hull_meV_per_atom": 28, "magnetic_order": "none"}, "notes_on_the_results": {"notes": ["As cut, the slab has an electric field inside, from a polar cut or from charge that passes between its sides, and it wasn't relaxed. Another termination of this face needn't have one. Such a field tilts a slab's levels, and makes its energy depend on its thickness. So its figures are unreliable, and none is given as a value."], "on_the_method": {"known_error": "None applies, since it gives no value."}}, "run_times": {"this_property": ["The learned potential PET-OMat, first guess at the structure, which DFT may not use (6 atoms): 15 s on 4 vCPUs (AMD EPYC).", "The learned potential PET-OMat, screening and relaxations of candidate slabs, 5 runs (at most 128 atoms): from 47 s (1 face) to 2.4 min (14 faces) on 16 vCPUs, summing to 6.2 min.", "r²SCAN relaxation in a fixed cell, 2 runs (6 k-points, cell with vacuum, 6 steps): 31 s (36 atoms) and 40 s (54 atoms) on 16 vCPUs (AMD EPYC).", "r²SCAN single point, 19 runs: from 23 s (36 atoms, 8 k-points, cell with vacuum) to 5.6 min (72 atoms, 54 k-points, cell with vacuum) on 16 vCPUs (AMD EPYC), summing to 30 min.", "r²SCAN single point, 9 runs: from 11 s (6 atoms, 104 k-points) to 51 s (24 atoms, 24 k-points, cell with vacuum) on 4 vCPUs (AMD EPYC), summing to 3.2 min.", "r²SCAN single point with band energies (54 atoms, 8 k-points, bands at 22 k-points, cell with vacuum): 90 s on 16 vCPUs (AMD EPYC).", "r²SCAN single point with band energies, 2 runs (6 atoms, bands at 1 k-point): 8 s (72 k-points) and 11 s (135 k-points) on 4 vCPUs (AMD EPYC).", "HSE06 single point with band energies (6 atoms, 135 k-points, bands at 1 k-point): 24 s on 16 vCPUs (AMD EPYC).", "HSE06 single point (36 atoms, 6 k-points, cell with vacuum): 11 min on 16 vCPUs (AMD EPYC).", "Together these used 14 vCPU-hours.", "These runs were for 7 cuts of its faces together."]}}